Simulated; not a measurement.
{"material": "amorphous Si₆₆B₂₇Ca₇ oxynitride with 19% N", "nominal_atomic_percent": {"B": 10.23, "Ca": 2.65, "N": 11.8, "O": 50.31, "Si": 25.01}, "how_its_cells_were_made": "The learned potential PET-MAD-S 1.6 cooled 6 melts of about 100 atoms (starting temperature 4200 to 4500 K) at 110 to 120 K/ps, with its pressure corrected to DFT's, to 45% of their starting temperature, and then to 300 K in a few ps. VASP, in r²SCAN+rVV10 without spin, then relaxed each glass's atoms and volume at 0 K. Springs kept the hot anions from pairing. So fast a quench leaves more disorder than a real glass has, and the composition may really crystallise or unmix.", "caution": "Some of these results are doubtful; see the notes after them.", "cell": "Number 1 of 6. One cell's values scatter about the glass's.", "atoms_in_the_cell": {"B": 10, "Ca": 3, "N": 12, "O": 50, "Si": 25}, "structure": {"method": "A learned potential's quench, last relaxed in r²SCAN+rVV10 by our DFT code.", "cubic_cell_side_angstrom": 10.698, "positions_angstrom": {"B": [[10.32, 7.4, 7.38], [7.8, 8.41, 0.02], [9.66, 5.0, 2.66], [1.3, 8.46, 3.29], [7.74, 6.02, 10.06], [5.38, 3.48, 4.58], [10.06, 6.64, 9.85], [1.19, 2.5, 5.92], [3.71, 5.22, 1.53], [9.22, 2.6, 2.54]], "Ca": [[7.52, 7.46, 7.38], [10.17, 10.29, 5.83], [10.02, 6.49, 4.84]], "N": [[4.52, 1.44, 0.84], [2.45, 2.88, 2.23], [5.89, 7.48, 3.45], [1.42, 4.99, 9.08], [1.66, 3.78, 6.41], [8.13, 0.59, 5.51], [10.06, 10.5, 8.22], [1.13, 8.59, 4.59], [4.51, 4.19, 0.87], [3.94, 3.24, 4.66], [10.09, 7.65, 8.79], [2.61, 7.73, 10.21]], "O": [[6.47, 0.42, 9.87], [6.76, 5.12, 10.21], [5.99, 9.72, 5.26], [4.31, 10.52, 8.07], [7.41, 7.37, 9.84], [8.89, 3.9, 2.25], [8.32, 1.77, 3.11], [0.52, 9.5, 10.53], [8.69, 3.28, 5.29], [3.75, 8.66, 4.51], [6.27, 2.45, 4.54], [0.48, 3.84, 0.59], [9.99, 4.18, 7.44], [0.29, 6.66, 0.15], [10.51, 2.14, 2.4], [0.32, 4.65, 3.04], [0.2, 2.4, 9.16], [9.23, 6.21, 2.87], [2.46, 10.38, 6.16], [4.04, 5.71, 2.75], [6.06, 1.3, 7.03], [1.39, 8.29, 2.03], [7.51, 3.43, 7.67], [8.69, 9.32, 10.33], [1.58, 2.03, 4.67], [3.35, 2.06, 6.94], [2.86, 7.93, 6.84], [3.42, 5.44, 6.49], [9.63, 8.12, 6.45], [5.45, 2.63, 9.21], [2.84, 10.09, 0.99], [1.91, 0.57, 8.55], [5.23, 8.96, 9.71], [3.54, 0.74, 3.27], [8.26, 5.7, 6.31], [6.82, 2.78, 0.68], [9.05, 5.7, 9.96], [5.05, 3.81, 6.95], [4.5, 6.73, 8.64], [5.34, 7.35, 6.19], [2.59, 2.77, 10.2], [7.28, 8.45, 1.27], [4.94, 7.31, 0.79], [6.57, 5.26, 2.06], [0.39, 1.62, 6.63], [0.48, 6.38, 6.91], [6.82, 9.71, 7.65], [5.84, 4.8, 4.51], [2.52, 5.55, 0.93], [5.16, 9.71, 2.09]], "Si": [[6.22, 4.3, 0.81], [4.03, 0.13, 1.83], [5.87, 1.77, 10.53], [5.29, 8.33, 4.83], [1.77, 6.19, 10.34], [4.32, 7.67, 9.99], [6.02, 2.79, 7.7], [2.94, 2.21, 3.76], [1.84, 8.93, 0.52], [0.83, 3.39, 2.11], [0.39, 1.09, 8.23], [0.79, 4.83, 7.44], [3.49, 2.81, 0.84], [5.8, 8.23, 1.88], [3.05, 0.59, 7.42], [8.56, 4.16, 6.67], [6.8, 0.04, 6.29], [2.53, 8.88, 5.55], [5.61, 5.77, 3.26], [10.04, 9.33, 9.39], [4.01, 6.79, 7.06], [3.48, 3.71, 6.31], [7.85, 2.0, 4.65], [5.7, 10.18, 8.78], [1.16, 3.45, 9.9]]}}, "density": {"method": "The volume that VASP's r²SCAN+rVV10 gave after the learned potential's quench.", "known_error": "It was 4% from the measured density (root mean square) in 45 oxide glasses and dense films.", "g_per_cm3": 2.57}, "thermal_conductivity": {"method": "Calculated by the harmonic theory of Allen and Feldman, in r²SCAN+rVV10 without spin, by our plane-wave PAW DFT code. That relaxed the cell's atoms again at its volume, to 0.003 eV/Å, and found its force constants by perturbation theory, at 500 eV and Γ. They were interpolated to 4×4×4 wavevectors, with the long-ranged forces of the Born charges. A mode's diffusivity sums its couplings to the others by the heat flux, and we gave that sum's delta function a Gaussian's standard deviation of 1.7 meV, which is four spacings of the lower half of the modes. The modes have Bose–Einstein statistics, and the structure is frozen at every temperature. Anharmonicity, the long free paths of sound waves, any electrons' heat and a film's interfaces are left out.", "known_error": "It usually reads low, and it failed its check on films. For about 55 bulk oxide glasses at room temperature, it gave a median 0.8 of the measured value, and 0.65 to 1.1 for eight in ten. About a quarter of those were measured as diffusivities, which we multiplied by our own heat capacities. For 19 oxide and nitride films the median was 0.8 too, but that range was 0.5 to 1.6, and it predicted the changes between one laboratory's films no better than assuming none. In–Zn and In–Ga–Zn oxides read 0.45 to 0.75, and no oxide of Hf or Zr could be checked. Other temperatures are nearly unchecked, and the cold values can be much lower still, as Si₃N₄'s was at 100 K.", "at_300_k_w_per_m_k": 0.867, "along_x_y_and_z_at_300_k_w_per_m_k": [0.774, 0.994, 0.833], "by_temperature_w_per_m_k": {"100 K": 0.4, "150 K": 0.574, "200 K": 0.701, "250 K": 0.795, "300 K": 0.867, "400 K": 0.968, "500 K": 1.03, "600 K": 1.07}}, "dielectric_response": {"method": "Perturbation theory in r²SCAN+rVV10 by our DFT code, on a shifted 2×2×2 mesh, with the ions' part from the harmonic modes at Γ. One soft mode can dominate that part in a cell.", "known_error": "These weren't themselves checked against measurements. In 356 oxide cells both constants were a median 2% above those of a method in VASP, whose static constant erred by about 25% against measured oxides. That one was 1.6 to 1.8 times too high for five of nine films with much La or Zr, and only 0.4 to 0.6 of the four highest measured constants, those of Nb₂O₅, SrTa₂O₆, LaLuO₃ and a bismuth borate.", "electronic_dielectric_constant": 2.66, "static_dielectric_constant": 5.59, "mean_born_charges_e": {"B": 2.15, "Ca": 2.36, "N": -2.04, "O": -1.72, "Si": 3.28}}, "notes_on_the_results": {"caution": ["In this cell, as last relaxed in r²SCAN+rVV10 by our DFT code, boron has only two neighbours within 2 Å at 1 of 10 sites. The learned potential's fast quench often leaves such atoms, which a real glass needn't have. In r²SCAN+rVV10, cells with them typically have a harmonic mode at 1,800 to 2,100 cm⁻¹, which cells without them lack."]}, "run_times": ["r²SCAN+rVV10 relaxation, perturbation theory with a field and Allen–Feldman sums in our DFT code (100 atoms): 389 s on 16 vCPUs (AMD EPYC)."]}